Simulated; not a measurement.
{"series": "Ions by the loss of Me from GaMe₃₋ₙBrₙ, in the gas", "what_changes": "the number of Me ligands that Br replaces, n", "about": "These values are gathered from the members' own records, and the series may have further members that aren't given here. A pair of members is compared in the methods that have both. The methods disagree on it if two put it in opposite orders, each by more than any stated margin, and it's otherwise too close to tell if one is within that margin. Signs are counted likewise. A percentage is null where the mean size is within the margin. Agreement between methods doesn't show that they're right.", "quantities": [{"quantity": "the threshold at 0 K of dissociative attachment, with the electron on what is lost, in eV", "methods_and_checks": ["A threshold is the least energy that an electron has to bring for the parts at rest, with no barrier or resonance calculated, and a negative one means that the step gives out energy. Single points in PySCF, in a triple-zeta basis with diffuse functions (quadruple zeta for CCSD(T)), on ωB97X-D3(BJ) structures, with a shared spin–orbit shift and, unless the value is vertical, zero-point energy. A member may never have been made. Each ion has the lowest form that any start reached. Other isomers weren't searched for, and may lie lower. Thresholds of attachment aren't checked against measurements."], "members": [{"member": "e⁻ + GaMe3 → GaMe2 + CH3⁻", "ωB97M-V": 3.18, "PBE0-D3(BJ)": 3.2, "r²SCAN-D4": 3.11, "B2GP-PLYP-D3(BJ)": 3.22, "CCSD(T)": 3.21}, {"member": "e⁻ + GaMe2Br → GaMeBr + CH3⁻", "ωB97M-V": 3.12, "PBE0-D3(BJ)": 3.14, "r²SCAN-D4": 3.04, "B2GP-PLYP-D3(BJ)": 3.17, "CCSD(T)": 3.15}, {"member": "e⁻ + GaMeBr2 → GaBr2 + CH3⁻", "ωB97M-V": 3.05, "PBE0-D3(BJ)": 3.08, "r²SCAN-D4": 2.99, "B2GP-PLYP-D3(BJ)": 3.11, "CCSD(T)": 3.1}], "agreement": {"margin": 0.05, "all methods": {"on_each_member's_sign": {"agree": 3, "disagree": 0}, "on_each_pair's_order": {"agree": 1, "disagree": 0, "too_close_to_tell": 2}}, "PBE0-D3(BJ) against ωB97M-V": {"on_each_member's_sign": {"agree": 3, "disagree": 0}, "on_each_pair's_order": {"agree": 3, "disagree": 0}, "mean_difference": 0.0233, "mean_absolute_difference_as_percent_of_the_mean_size": 0.7, "mean_absolute_difference_in_changes_between_members_as_percent_of_their_mean_size": 7.7}, "r²SCAN-D4 against ωB97M-V": {"on_each_member's_sign": {"agree": 3, "disagree": 0}, "on_each_pair's_order": {"agree": 2, "disagree": 0, "too_close_to_tell": 1}, "mean_difference": -0.07, "mean_absolute_difference_as_percent_of_the_mean_size": 2.2, "mean_absolute_difference_in_changes_between_members_as_percent_of_their_mean_size": 15.4}, "B2GP-PLYP-D3(BJ) against ωB97M-V": {"on_each_member's_sign": {"agree": 3, "disagree": 0}, "on_each_pair's_order": {"agree": 2, "disagree": 0, "too_close_to_tell": 1}, "mean_difference": 0.05, "mean_absolute_difference_as_percent_of_the_mean_size": 1.6, "mean_absolute_difference_in_changes_between_members_as_percent_of_their_mean_size": 15.4}, "CCSD(T) against ωB97M-V": {"on_each_member's_sign": {"agree": 3, "disagree": 0}, "on_each_pair's_order": {"agree": 2, "disagree": 0, "too_close_to_tell": 1}, "mean_difference": 0.0367, "mean_absolute_difference_as_percent_of_the_mean_size": 1.2, "mean_absolute_difference_in_changes_between_members_as_percent_of_their_mean_size": 15.4}}}, {"quantity": "the threshold at 0 K of dissociative ionisation, in eV", "methods_and_checks": ["A threshold is the least energy that an electron has to bring for the parts at rest, with no barrier or resonance calculated, and a negative one means that the step gives out energy. Single points in PySCF, in a triple-zeta basis with diffuse functions (quadruple zeta for CCSD(T)), on ωB97X-D3(BJ) structures, with a shared spin–orbit shift and, unless the value is vertical, zero-point energy. A member may never have been made. Each ion has the lowest form that any start reached. Other isomers weren't searched for, and may lie lower. The check that follows covers only the members that are marked as within it. On 16 measured thresholds of dissociative ionisation (of halomethanes, three hydrides and three carbonyls), ωB97M-V is off by a mean of 0.25 eV (2.1%), which passes the limit of 3% that was set beforehand, as do its trends."], "members": [{"member": "e⁻ + GaMe3 → GaMe2⁺ + CH3 + 2 e⁻", "ωB97M-V": 9.12, "PBE0-D3(BJ)": 9.04, "r²SCAN-D4": 8.98, "B2GP-PLYP-D3(BJ)": 9.05, "CCSD(T)": 9.22}, {"member": "e⁻ + GaMe2Br → GaMeBr⁺ + CH3 + 2 e⁻", "ωB97M-V": 10.02, "PBE0-D3(BJ)": 9.94, "r²SCAN-D4": 9.88, "B2GP-PLYP-D3(BJ)": 9.94, "CCSD(T)": 10.08}, {"member": "e⁻ + GaMeBr2 → GaBr2⁺ + CH3 + 2 e⁻", "ωB97M-V": 10.93, "PBE0-D3(BJ)": 10.86, "r²SCAN-D4": 10.8, "B2GP-PLYP-D3(BJ)": 10.83, "CCSD(T)": 10.95}], "agreement": {"margin": 0.05, "all methods": {"on_each_member's_sign": {"agree": 3, "disagree": 0}, "on_each_pair's_order": {"agree": 3, "disagree": 0}}, "PBE0-D3(BJ) against ωB97M-V": {"on_each_member's_sign": {"agree": 3, "disagree": 0}, "on_each_pair's_order": {"agree": 3, "disagree": 0}, "mean_difference": -0.0767, "mean_absolute_difference_as_percent_of_the_mean_size": 0.8, "mean_absolute_difference_in_changes_between_members_as_percent_of_their_mean_size": 0.6}, "r²SCAN-D4 against ωB97M-V": {"on_each_member's_sign": {"agree": 3, "disagree": 0}, "on_each_pair's_order": {"agree": 3, "disagree": 0}, "mean_difference": -0.137, "mean_absolute_difference_as_percent_of_the_mean_size": 1.4, "mean_absolute_difference_in_changes_between_members_as_percent_of_their_mean_size": 0.6}, "B2GP-PLYP-D3(BJ) against ωB97M-V": {"on_each_member's_sign": {"agree": 3, "disagree": 0}, "on_each_pair's_order": {"agree": 3, "disagree": 0}, "mean_difference": -0.0833, "mean_absolute_difference_as_percent_of_the_mean_size": 0.8, "mean_absolute_difference_in_changes_between_members_as_percent_of_their_mean_size": 1.7}, "CCSD(T) against ωB97M-V": {"on_each_member's_sign": {"agree": 3, "disagree": 0}, "on_each_pair's_order": {"agree": 3, "disagree": 0}, "mean_difference": 0.06, "mean_absolute_difference_as_percent_of_the_mean_size": 0.6, "mean_absolute_difference_in_changes_between_members_as_percent_of_their_mean_size": 4.4}}}, {"quantity": "the threshold at 0 K of dissociative attachment, with the electron on what remains, in eV", "methods_and_checks": ["A threshold is the least energy that an electron has to bring for the parts at rest, with no barrier or resonance calculated, and a negative one means that the step gives out energy. Single points in PySCF, in a triple-zeta basis with diffuse functions (quadruple zeta for CCSD(T)), on ωB97X-D3(BJ) structures, with a shared spin–orbit shift and, unless the value is vertical, zero-point energy. A member may never have been made. Each ion has the lowest form that any start reached. Other isomers weren't searched for, and may lie lower. Thresholds of attachment aren't checked against measurements."], "members": [{"member": "e⁻ + GaMe3 → GaMe2⁻ + CH3", "ωB97M-V": 2.25, "PBE0-D3(BJ)": 2.24, "r²SCAN-D4": 2.09, "B2GP-PLYP-D3(BJ)": 2.24, "CCSD(T)": 2.22}, {"member": "e⁻ + GaMe2Br → GaMeBr⁻ + CH3", "ωB97M-V": 1.17, "PBE0-D3(BJ)": 1.2, "r²SCAN-D4": 1.07, "B2GP-PLYP-D3(BJ)": 1.2, "CCSD(T)": 1.18}, {"member": "e⁻ + GaMeBr2 → GaBr2⁻ + CH3", "ωB97M-V": -0.06, "PBE0-D3(BJ)": -0.03, "r²SCAN-D4": -0.13, "B2GP-PLYP-D3(BJ)": -0.02, "CCSD(T)": -0.01}], "agreement": {"margin": 0.05, "all methods": {"on_each_member's_sign": {"agree": 2, "disagree": 0, "too_close_to_tell": 1}, "on_each_pair's_order": {"agree": 3, "disagree": 0}}, "PBE0-D3(BJ) against ωB97M-V": {"on_each_member's_sign": {"agree": 2, "disagree": 0, "too_close_to_tell": 1}, "on_each_pair's_order": {"agree": 3, "disagree": 0}, "mean_difference": 0.0167, "mean_absolute_difference_as_percent_of_the_mean_size": 2.0, "mean_absolute_difference_in_changes_between_members_as_percent_of_their_mean_size": 1.7}, "r²SCAN-D4 against ωB97M-V": {"on_each_member's_sign": {"agree": 3, "disagree": 0}, "on_each_pair's_order": {"agree": 3, "disagree": 0}, "mean_difference": -0.11, "mean_absolute_difference_as_percent_of_the_mean_size": 9.5, "mean_absolute_difference_in_changes_between_members_as_percent_of_their_mean_size": 3.9}, "B2GP-PLYP-D3(BJ) against ωB97M-V": {"on_each_member's_sign": {"agree": 2, "disagree": 0, "too_close_to_tell": 1}, "on_each_pair's_order": {"agree": 3, "disagree": 0}, "mean_difference": 0.02, "mean_absolute_difference_as_percent_of_the_mean_size": 2.3, "mean_absolute_difference_in_changes_between_members_as_percent_of_their_mean_size": 2.2}, "CCSD(T) against ωB97M-V": {"on_each_member's_sign": {"agree": 2, "disagree": 0, "too_close_to_tell": 1}, "on_each_pair's_order": {"agree": 3, "disagree": 0}, "mean_difference": 0.01, "mean_absolute_difference_as_percent_of_the_mean_size": 2.6, "mean_absolute_difference_in_changes_between_members_as_percent_of_their_mean_size": 3.5}}}]}